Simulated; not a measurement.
{"formula": "KBa2ReO6", "space_group": "P2_1/c", "property": "relaxed structure and formation energy", "method": {"name": "r²SCAN", "program": "dft", "known_error": "On oxides and halides in our tests, it missed measured formation enthalpies by 0.07 eV per atom and volumes by 1% on average. Its competing phases and elements may have used any of our builds. Put on one zero, their energies agreed within 0.13 meV per atom in nine of ten, but about one magnetic run in fifty ended in another state."}, "notes": ["A learned potential took the relaxation's first steps, and DFT finished it. No distortion of lower symmetry was looked for, except any that an order of spins or orbitals brings, so the crystal may be unstable against one.", "The values with spin–orbit coupling rest on a further run, with no atom moved. All the others leave it out.", "The hull is built from a list of measured and predicted phases of these elements, in the same method. Most of those were relaxed by a learned potential and then loosely by DFT, which in a few left the potential's cell as it was.", "In our tests the cohesive energies of 22 transition metals missed by 0.4 eV per atom on average, and a compound carries its elements' errors in proportion.", "A label such as O1 counts that element's sites, in the structure's order.", "The formation energy is relative to bcc K, bcc Ba, hcp Re and O₂ molecules.", "Our list of phases has no other structure of this formula, so none was compared.", "The gap in r²SCAN is typically 20 to 30% too narrow, by our tests."], "values": {"formation_energy_eV_per_atom": -2.475, "energy_above_hull_meV_per_atom": 0, "cohesive_energy_eV_per_atom": 5.43, "band_gap_eV": 2.54, "gap_is_direct": false, "least_direct_gap_eV": 2.62, "density_g_per_cm3": 6.07, "volume_Å3_per_atom": 16.31, "magnetic_order": "none", "formation_energy_with_spin_orbit_eV_per_atom": -2.468, "band_gap_with_spin_orbit_eV": 2.48, "least_direct_gap_with_spin_orbit_eV": 2.56, "dimensions_of_bonding": 3, "is_polar": false, "nearest_neighbours_Å": {"Re–O": 1.88, "K–O": 2.58, "Ba–O": 2.65}, "neighbours": {"K": "6 O (4 at 2.58 and 2 at 2.63 Å) [KO₆ octahedron, angles 86 to 94°]", "Ba": "8 O at 2.65 to 3.12 Å [1 more O at 3.52 Å]", "Re": "6 O (4 at 1.88 and 2 at 1.89 Å) [ReO₆ octahedron]", "O1": "1 Re at 1.88 Å, 1 K at 2.58 Å and 3 Ba (1 at 2.67, 1 at 2.98 and 1 at 2.99 Å)", "O2": "1 Re at 1.89 Å, 1 K at 2.63 Å and 3 Ba (1 at 2.70, 1 at 2.88 and 1 at 3.12 Å)", "O3": "1 Re at 1.88 Å, 1 K at 2.58 Å and 2 Ba at 2.65 and 2.70 Å"}, "shortest_distances_of_other_pairs_Å": {"K–Ba": 3.55, "Ba–Re": 3.58}, "lowest_mixture_of_other_formulas": [{"formula": "Ba16Re6O37", "space_group": "C2/m", "share_of_atoms": 0.656, "formation_energy_eV_per_atom": -2.635, "structure_is_from": "the Materials Project"}, {"formula": "K3ReO5", "space_group": "P3_121", "share_of_atoms": 0.3, "formation_energy_eV_per_atom": -1.99, "structure_is_by_analogy": true}, {"formula": "BaO", "space_group": "Fm-3m", "share_of_atoms": 0.044, "formation_energy_eV_per_atom": -2.759, "structure_is_from": "the Materials Project"}], "energy_above_that_mixture_meV_per_atom": -28}, "structure": {"cell": {"a": 6.038, "b": 6.267, "c": 10.525, "beta": 125.02}, "sites": [["K", "2a", 0, 0, 0], ["Ba", "4e", 0.2365, 0.0474, 0.7469], ["Re", "2d", 0.5, 0, 0.5], ["O", "4e", 0.2099, 0.1667, 0.4637], ["O", "4e", 0.2853, 0.747, 0.9459], ["O", "4e", 0.3767, 0.0369, 0.2919]], "relaxed_in": "r²SCAN", "before_relaxation": {"source": "a calculated one from the Alexandria database", "space_group": "P2_1/c", "cell": {"a": 6.106, "b": 6.395, "c": 10.641, "beta": 124.87}, "sites": [["K", "2a", 0, 0, 0], ["Ba", "4e", 0.2337, 0.0514, 0.7461], ["Re", "2d", 0.5, 0, 0.5], ["O", "4e", 0.2073, 0.1644, 0.4627], ["O", "4e", 0.2841, 0.7465, 0.9413], ["O", "4e", 0.3829, 0.0418, 0.2927]]}}, "notes_on_the_results": {"notes": ["Through its 8 O, Ba shares a face with 1 Re, edges with 4 Ba and 2 Re, and corners with 6 Ba and 1 Re. Through its 6 O, Re shares faces with 2 Ba, edges with 4 Ba, and corners with 2 Ba. That count leaves out K.", "The relaxed crystal is itself among the listed phases, one from Alexandria.", "No moments survive from a start with parallel spins.", "The band gap is indirect, from a point near k = (0.05, 0.46, 0.29) to Γ. The least direct gap lies at Γ. Here k is in the reciprocal axes of the conventional cell."]}, "run_times": {"relaxation_and_ground_state": ["The learned potential PET-MAD, first guess at the structure, which DFT may not use (20 atoms): 29 s on 4 vCPUs (Intel Xeon).", "r²SCAN single point, 2 runs (20 atoms): 11 s (24 k-points) and 31 s (36 k-points, spin-polarised) on 4 vCPUs (Intel Xeon).", "r²SCAN single point (20 atoms, 120 k-points): 5 s on 16 vCPUs (AMD EPYC).", "r²SCAN relaxation (20 atoms, 36 k-points, 4 steps): 4 s on 16 vCPUs (AMD EPYC).", "r²SCAN single point with band energies (20 atoms, 36 k-points, bands at 92 k-points): 15 s on 16 vCPUs (Intel Xeon).", "r²SCAN single point with band energies, 2 runs (20 atoms, 36 k-points): 19 s (bands at 15 k-points) and 26 s (bands at 21 k-points) on 4 vCPUs (Intel Xeon).", "r²SCAN+SOC single point with band energies (20 atoms, 24 k-points, bands at 13 k-points): 12 s on 16 vCPUs (Intel Xeon).", "Together these used 17 vCPU-minutes."]}}